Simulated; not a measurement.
{"formula": "Y6Ru2Bi", "space_group": "Immm", "property": "orbital make-up of the electronic states", "method": {"name": "r²SCAN, with Löwdin's projections of the states", "program": "our DFT code", "known_error": "In our tests on 61 crystals, our DFT code and VASP agreed within 0.05 eV on a centre and 1 point on a share nine times in ten, but another choice of orbitals often changes a share by 10 to 60% of itself, and typically moves a centre by 0.1 eV, or by 0.3 for an early metal's d and 0.7 for a metal's p."}, "notes": ["Our DFT code projects the states on free atoms' orbitals, made orthogonal by Löwdin's method, and our own script averages over energy, so counts and shares are approximate.", "A shell's centre is the mean energy of the middle 80% of its filled states, over all its element's atoms, and its marks are the means around their 10% and 90% points. Its count includes its share of the bonds, so a formally empty shell has one too.", "Energies are from the Fermi level, and states are counted down to −12 eV, or −17 for Y 4d, Bi 6s and Bi 6p. A shell may have gaps between its marks, so its centre is a mean and needn't be a level. Weight in a distant band can pull a mark far out, and the centre too.", "Densities of states are of both spins, and are converged to about 5%, except beside narrow peaks and in dips. Those at the Fermi level are averaged over about 0.1 eV, so beside a steep edge they take in its tail.", "The rest of the states lies in shells that aren't named, such as most elements' outer s, or in no orbital, as between the atoms. Most metals' empty p shells aren't projected on, so their neighbours' counts and shares take in part of that weight.", "The d shell of Y is wide enough to take in part of the neighbours' states, so its weight in the filled states and at the Fermi level can be too high.", "These states are calculated without spin–orbit coupling, which would split Bi 6p."], "caution": "The crystal's structure or ground state is in some doubt; see the notes after the results.", "values": {"filled_shells": {"Y 4d": {"electrons_per_atom": 2.0, "centre_eV": -1.65, "lower_mark_eV": -3.4, "upper_mark_eV": -0.2}, "Ru 4d": {"electrons_per_atom": 7.5, "centre_eV": -2.02, "lower_mark_eV": -3.0, "upper_mark_eV": -0.8}, "Bi 6s": {"electrons_per_atom": 1.6, "centre_eV": -11.46, "lower_mark_eV": -11.7, "upper_mark_eV": -9.8}, "Bi 6p": {"electrons_per_atom": 3.7, "centre_eV": -3.16, "lower_mark_eV": -4.3, "upper_mark_eV": -1.5}}, "states_at_the_fermi_level_per_eV_per_atom": 0.68, "mean_states_per_eV_per_atom_in_ranges_from_the_fermi_level": {"−1.5 to 0 eV": 0.84, "−0.3 to 0 eV": 0.85, "0 to 0.3 eV": 0.52, "0 to 1.5 eV": 1.06}, "shares_at_the_fermi_level_percent": {"Y 4d": 71, "Ru 4d": 12, "Bi 6p": 1, "the rest": 16}, "states_at_the_fermi_level_per_eV_per_atom_of_its_element": {"Y 4d": 0.72, "Ru 4d": 0.36, "Bi 6s": 0.012, "Bi 6p": 0.087}}, "structure": {"cell": {"a": 9.557, "b": 9.797, "c": 10.304}, "sites": [["Y", "8l", 0, 0.288, 0.2369], ["Y", "8m", 0.1827, 0, 0.1711], ["Y", "8n", 0.285, 0.3183, 0], ["Ru", "4g", 0, 0.1681, 0], ["Ru", "4i", 0, 0, 0.3777], ["Bi", "2b", 0, 0.5, 0.5], ["Bi", "2d", 0.5, 0, 0.5]], "relaxed_in": "r²SCAN", "starting_structure": "a calculated one from the Alexandria database"}, "ground_state": {"method": "r²SCAN", "program": "our DFT code", "energy_above_hull_meV_per_atom": 56, "magnetic_order": "ferromagnetic", "kind_of_order_is_decided_in_this_method": false}, "notes_on_the_results": {"notes": ["Within 1.5 eV of the Fermi level the density of states, per eV and atom and averaged over about 0.1 eV, is highest (1.67) at +1.20 eV. Within 1.5 eV of the Fermi level it is lowest (0.40) at −0.85 eV.", "The remaining notes are on the crystal's structure and ground state.", "The magnetic order is undecided, since no order with opposed spins was tried. DFT often gives a metal weak moments that the real one lacks, so this one's may not be real."]}, "run_times": {"this_property": ["Our DFT code, r²SCAN single point with density of states (18 atoms, 5×5×5 k-mesh, 10×10×10 k-mesh for the density of states, spin-polarised): 4.0 min on 16 vCPUs (Intel Xeon)."]}}